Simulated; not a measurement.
{"formula": "Rb2HgBrCl3", "space_group": "Immm", "property": "Bader charges", "method": {"name": "r²SCAN+rVV10, with Bader's analysis of the density", "program": "our DFT code", "known_error": "In our tests on over 100 crystals, our DFT code's and VASP's mean charges of an element differed by 0.01 e in the median, and by about 0.3 e at most, in perchlorates, where our DFT code's match a calculation with all the electrons."}, "notes": ["Sites are numbered by element in the order of the structure's list, and are given only where an element's atoms differ by 0.05 e or more.", "A Bader charge is not an oxidation state: in a salt it's usually smaller, and in an alloy it also counts how the atoms share the space.", "Our own script averages the atoms' charges, and gives any maximum of the density on a bond between two like atoms of a non-metal or metalloid to those atoms.", "The values leave out spin–orbit coupling.", "The remaining notes are on the crystal's structure and ground state.", "The gap of a halide in r²SCAN+rVV10 is typically 25 to 35% too narrow, by our tests."], "values": {"mean_charges_e": {"Rb": 0.88, "Hg": 0.88, "Br": -0.57, "Cl": -0.69}, "charges_of_unlike_sites_e": {"Cl1": -0.66, "Cl2": -0.71}, "mean_basin_volumes_Å3": {"Rb": 30.1, "Hg": 19.1, "Br": 33.9, "Cl": 36.0}}, "structure": {"cell": {"a": 5.333, "b": 5.46, "c": 16.109}, "sites": [["Rb", "4i", 0, 0, 0.361], ["Hg", "2a", 0, 0, 0], ["Br", "2d", 0.5, 0, 0.5], ["Cl", "2b", 0, 0.5, 0.5], ["Cl", "4i", 0, 0, 0.1629]], "relaxed_in": "r²SCAN+rVV10", "starting_structure": "a calculated one from the Alexandria database"}, "ground_state": {"method": "r²SCAN+rVV10", "program": "our DFT code", "energy_above_hull_meV_per_atom": 51, "magnetic_order": "none"}, "notes_on_the_results": {"notes": ["The basins leave out 6% of the cell, where the density is under 0.001 electrons per bohr³."]}, "run_times": {"this_property": ["Our DFT code, r²SCAN+rVV10 single point with Bader charges (7 atoms, 147 k-points): 21 s on 4 vCPUs (Intel Xeon)."]}}